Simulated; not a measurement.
{"series": "Slip in hcp Co", "what_changes": "the fault or slip", "about": "These values are gathered from the members' own records, and the series may have further members that aren't given here. A pair of members is compared in the methods that have both. The methods disagree on it if two put it in opposite orders, each by more than any stated margin, and it's otherwise too close to tell if one is within that margin. Signs are counted likewise. A percentage is null where the mean size is within the margin. Agreement between methods doesn't show that they're right.", "quantities": [{"quantity": "the highest energy on the straight path, in mJ/m²", "methods_and_checks": ["The energy of slip hasn't been checked against measurements."], "members": [{"member": "slip by 1/3[-1 -1 2 3] on (1 1 -2 2)"}, {"member": "slip by 1/3[-1 2 -1 0] on (1 0 -1 0)"}, {"member": "slip by 1/3[-1 2 -1 0] on (1 0 -1 1)"}, {"member": "slip by 1/3[1 -1 0 0] on (0 0 0 1)"}, {"member": "slip by 1/3[2 -1 -1 0] on (0 0 0 1)"}]}, {"quantity": "the highest energy on the path that relaxes sideways, in mJ/m²", "methods_and_checks": ["The energy of slip hasn't been checked against measurements."], "members": [{"member": "slip by 1/3[-1 -1 2 3] on (1 1 -2 2)"}, {"member": "slip by 1/3[-1 2 -1 0] on (1 0 -1 1)"}, {"member": "slip by 1/3[2 -1 -1 0] on (0 0 0 1)"}]}]}